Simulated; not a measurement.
{"formula": "TlAgTe2", "space_group": "I-4m2", "property": "relaxed structure and ground state", "method": {"name": "vdW-DF2", "program": "VASP 6.6.1", "in_general": "The crystal is relaxed with density functional theory in VASP, a plane-wave PAW code, using vdW-DF2, a nonlocal van der Waals functional, with spin. DFT starts from a learned potential's guess (PET-MAD or PET-OMat) where that lies near the starting structure, and from the starting structure too where the guess goes far. A few collinear magnetic orders are tried wherever a moment survives, and the relaxation keeps the starting symmetry unless such an order lowers it. All this is at 0 K, for perfectly ordered crystals, without zero-point energy, spin–orbit coupling or a Hubbard U. VASP gives the energies, forces and stresses, and our own optimiser moves the atoms and the cell, with the stress corrected for the finite cutoff."}, "caution": "Some of these results are doubtful; see the notes after them.", "structure": {"cell": {"a": 3.816, "c": 19.205}, "sites": [["Tl", "2a", 0, 0, 0], ["Ag", "2c", 0, 0.5, 0.25], ["Te", "4e", 0, 0, 0.3648]], "relaxed_in": "vdW-DF2", "starting_structure": "a calculated one from the Materials Project", "before_relaxation": {"space_group": "I-4m2", "cell": {"a": 3.569, "c": 19.01}, "sites": [["Tl", "2a", 0, 0, 0], ["Ag", "2c", 0, 0.5, 0.25], ["Te", "4e", 0, 0, 0.3653]]}}, "values": {"volume_Å3_per_atom": 34.96, "density_g_per_cm3": 6.74, "formation_energy_eV_per_atom": -0.067, "band_gap_eV": 0.0, "magnetic_order": "none"}, "notes_on_the_results": {"notes": ["Relaxed TlAgTe₂: space group I-4m2, 4 atoms in the primitive cell, 34.96 Å³ per atom, 6.74 g/cm³", "Neighbours: Tl has 8 Te at 3.74 Å [distorted TlTe₈ cube]. Ag has 4 Te at 2.92 Å [AgTe₄, with angles of 82 and 125°]. Te has 2 Ag at 2.92 Å (82° apart) and 4 Tl at 3.74 Å. The shortest Tl–Tl distance is 3.82 Å and Ag–Ag 3.82 Å.", "Formation energy: −0.067 eV per atom, from hcp Tl (space group P6_3/mmc), fcc Ag (space group Fm-3m) and trigonal Te (space group P3_121).", "Magnetism: no moments. No lower state came from starting with parallel spins.", "Band gap (vdW-DF2): none, so it is a metal. The density of states at the Fermi level, averaged over about 0.1 eV, is 0.54 per eV per atom."], "on_the_method": {"caveats": ["This structure dates from 1964 and is doubtful: its published cell changes greatly when it is relaxed."]}}, "run_times": {"this_calculation": ["The learned potential PET-MAD, first guess at the structure, which DFT may not use (4 atoms): 10 s on 4 vCPUs (AMD EPYC).", "VASP, vdW-DF2 single point, 3 runs (4 atoms, light settings): from 20 s (243 k-points) to 39 s (243 k-points, spin-polarised) on 16 vCPUs, summing to 86 s.", "The learned potential PET-OMat, finite-difference Hessian to precondition DFT's relaxation, 2 runs (4 atoms): 7 s each on 4 vCPUs (AMD EPYC).", "VASP, vdW-DF2 relaxation, 2 runs (4 atoms): 1.9 min (144 k-points, 5 steps) and 4.0 min (800 k-points, 4 steps) on 16 vCPUs (AMD EPYC).", "VASP, vdW-DF2 single point with band energies (4 atoms, 324 k-points, bands at 87 k-points): 70 s on 16 vCPUs (AMD EPYC).", "Together these used 2.3 vCPU-hours."]}}